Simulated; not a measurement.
{"step": "SiHCl3* → SiCl3* + H*", "face": "NiSi₂(111)", "about": "Part of a network of reactions for the thermal atomic layer deposition of NiSi2 on itself. The slab was cut from the crystal at rev-vdW-DF2's lattice (a = 5.437 Å), and is 10.9 Å thick, with its lowest 50% of atoms held and Si outermost. In rev-vdW-DF2 it had the lowest surface energy of 18 endings of 9 low-index faces that aren't polar, each in its smallest cell, at chemical potentials midway between those of the film's equilibria with its two neighbouring solids. In rev-vdW-DF2's tests of this slab with Cl, CO and an adatom, a finer k-mesh than the energies' moved an energy of adsorption by up to 0.02 eV (2.5%), a wider cell (where the site was the same) by 0.009 eV (1.1%), and more held layers by 0.01 eV (1.2%), where the percentages are of those energies' mean size.", "method": "Plane-wave PAW DFT in our DFT code. rev-vdW-DF2 made the structures and vibrations, from starts that learned potentials proposed, and r²SCAN+rVV10, optB88-vdW and RPBE are single points on those structures. optB88-vdW is close kin to rev-vdW-DF2, so their agreement shows little, and RPBE has no dispersion, so it binds large fragments too weakly. A star marks what is adsorbed. Each fragment is alone in its cell on a clean face, where a film that grows is crowded and rough. Energies are electronic, with no zero-point energy unless they say so. The slab is Ni36Si72, with its lowest 54 atoms held, in a cell of 1.15 nm² by 30 Å, with a dipole correction. Its k-mesh is 2×2 shifted for structures and 3×3 shifted for energies, which are extrapolated from a Gaussian smearing of 0.2 eV. Each energy had a search for lower electronic states. rev-vdW-DF2's also tested for a magnet, and the other methods have spin only where it found one. Wavenumbers are with the slab held still, so by the reduced mass the stretch of a bond to one of its atoms is too low, by up to about half where that atom is much the lighter. Reactants and products are each at their lowest found, and apart, from runs that aren't among those timed here. For a metal complex that any cycle doses, a whole silane, H2, O2, O3 and N2O, that is only among the forms in which it lands from the gas. Free molecules and solids were relaxed in rev-vdW-DF2 too, in cells and meshes of their own, and each method has one cutoff for them and the slab. Atoms count as bonded within 1.22 times the sum of their covalent radii plus 0.1 Å, and hollows of different stacking aren't told apart.", "search": "The learned potential PET-MAD began 18 scans and 40 guesses with the bonds half made, and refined the lowest, which it also tried at 24 other places. Another learned potential climbed from 32 copies of the lowest tops. DFT tried 4 of the lowest paths, and a lower one may exist. Moves between sites and conformers are taken to be faster than the step. One calculator jumped between all these structures, which is the likely cause of any warning on its trajectory's energy.", "known_errors": ["Against 15 barriers of small molecules on Ru, Rh, Ir and NiAl, derived from measurements (three are those of functionals that match molecular beams, one of them RPBE), the mean absolute error was 0.41 eV (46% of the mean size) in rev-vdW-DF2, 0.50 (55%) in r²SCAN+rVV10, 0.35 (39%) in optB88-vdW and 0.16 (18%) in RPBE. On average rev-vdW-DF2 put the 7 from the gas 0.56 eV (77%) too low, the 5 splittings on the surface 0.29 eV (31%) too low and the 3 recombinations 0.28 eV (22%) too high. In rev-vdW-DF2, 29 differences between them of over 0.2 eV (0.87 on average) were 58% off, and 86% had the right sign. So rev-vdW-DF2 missed our pass mark (0.2 eV and 25%, with differences under 50% off and 85% right in sign). RPBE met it. Trends between faces are barely tested. No measured case had a halogen, a precursor or a large ligand, or was on Mo or a silicide.", "A random 162 steps were searched again on PET-MAD alone, about three times as hard and from another seed. In rev-vdW-DF2 its top was over 0.1 eV lower (about 14% of a typical barrier) in 24, and that much higher in 11. Only 10 of the lower ones were converged saddles that lead to the products, and those were at most 0.5 eV lower.", "As a test of the program alone, VASP made r²SCAN+rVV10 single points on the same structures for 1099 steps of smaller fragments without spin. Its barriers differed from our DFT code's by a mean 0.004 eV (0.6% of their mean size), and by at most 0.03."], "outcome": "The top is a saddle that was converged on DFT's forces, with a negative curvature along its mode. DFT relaxations from its two sides gave the structures before and after it. Those could stop at 0.05 eV/Å, so either may be a shelf and no true minimum.", "top_above_the_reactants_eV": {"rev-vdW-DF2": 0.51, "r²SCAN+rVV10": 0.61, "optB88-vdW": 0.55, "RPBE": 0.66, "range": "0.15 eV, 26% of their mean size (0.10 eV without RPBE)"}, "top_above_the_free_molecule_eV": {"rev-vdW-DF2": 0.12, "r²SCAN+rVV10": 0.2, "optB88-vdW": 0.05, "RPBE": 0.9, "range": "0.85 eV, 268% of their mean size (0.15 eV without RPBE)", "signs": "agree"}, "reaction_energy_eV": {"rev-vdW-DF2": -0.8, "r²SCAN+rVV10": -0.97, "optB88-vdW": -0.78, "RPBE": -0.62, "range": "0.35 eV, 44% of their mean size (0.19 eV without RPBE)", "signs": "agree"}, "rates": {"about": "By transition-state theory, at kT/h over the highest in free energy of the top and the two sides, with no tunnelling, diffusion or count of equivalent paths. Where two fragments meet, a constant is per site, and is to be multiplied by both coverages. The adsorbate's atoms vibrate harmonically on a rigid slab, with imaginary modes and those under 50 cm⁻¹ raised to that, which understates the entropy of what is loosely bound.", "°C": [200, 300, 400], "forward": {"rev-vdW-DF2_zero_point_change_to_the_top_eV": -0.09, "rev-vdW-DF2_prefactor_over_the_top_at_300_°C_per_s": "8.7e+11", "log10_rate_constant_per_s": {"rev-vdW-DF2": [7.4, 8.2, 8.8], "r²SCAN+rVV10": [6.4, 7.4, 8.1], "optB88-vdW": [7.0, 7.9, 8.5], "RPBE": [5.8, 6.9, 7.7], "range": [1.6, 1.3, 1.1], "range_without_RPBE": [1.0, 0.8, 0.7]}}, "backward": {"rev-vdW-DF2_zero_point_change_to_the_top_eV": -0.06, "rev-vdW-DF2_prefactor_over_the_top_at_300_°C_per_s": "5.0e+12", "log10_rate_constant_per_s": {"rev-vdW-DF2": [-0.7, 1.7, 3.3], "r²SCAN+rVV10": [-3.5, -0.7, 1.3], "optB88-vdW": [-1.0, 1.5, 3.1], "RPBE": [-0.4, 1.9, 3.5], "range": [3.1, 2.6, 2.2], "range_without_RPBE": [2.8, 2.4, 2.0]}}, "from_the_gas": {"about": "Of an ideal gas that is trapped at every collision, and then either leaves or takes this step, on 15 sites a nm².", "collisions_per_site_and_s_at_10_Pa": [6900.0, 6300.0, 5800.0], "log10_chance_per_collision": {"rev-vdW-DF2": [-4.9, -4.6, -4.4], "r²SCAN+rVV10": [-5.8, -5.3, -5.0], "optB88-vdW": [-4.2, -4.0, -3.9], "RPBE": [-13.2, -11.5, -10.2], "range": [9.0, 7.5, 6.3], "range_without_RPBE": [1.6, 1.3, 1.1]}}}, "in_rev-vdW-DF2": {"apart": {"SiHCl3*": "no bond to the slab", "SiCl3*": "Si to 1 Si", "H*": "H to 1 Si"}, "along_the_path": {"before": {"eV_against_the_top_on_the_structures_mesh": -0.5, "parting_Si2–H3_Å": 1.48, "bonded": "no bond to the slab"}, "top": {"eV_against_the_top_on_the_structures_mesh": 0.0, "parting_Si2–H3_Å": 1.61, "bonded": "Si to 1 Si"}, "after": {"eV_against_the_top_on_the_structures_mesh": -1.3, "parting_Si2–H3_Å": 4.03, "bonded": "Si to 1 Si; H to 1 Si"}}, "at_the_top": {"bonds_to_the_slab_Å": {"Si2–Si(s)": [2.67]}, "own_bonds_Å": {"Cl1–Si2": 2.1, "Si2–H3": 1.61, "Si2–Cl4": 2.11, "Si2–Cl5": 2.08}, "bader_charge_e": -0.33, "bader_charges_e": {"Cl1": -0.72, "Si2": 2.35, "H3": -0.5, "Cl4": -0.72, "Cl5": -0.73}, "work_function_eV": {"clean": 4.74, "with_it": 5.55}, "largest_move_of_a_slab_atom_Å": 0.14, "wavenumbers_cm-1": "168i 18 29 35 87 106 153 172 193 316 460 499 536 831 1260", "structure_Å": "Cl1 0.00 0.00 3.90; Si2 -1.16 1.03 2.49; H3 0.05 0.97 1.43; Cl4 -3.05 0.21 2.98; Cl5 -1.20 3.02 3.10; Si(s) -2.22 1.43 0.06"}}, "notes": ["SiHCl3* is taken as it lands from the gas, with no full bond from its Si to the slab. A form with one may be much lower, and may be the one in which it lands on another face.", "In RPBE the reactant lies above the free molecule at this structure, so that method's rates here mean little."], "run_times": ["a search for a fragment's poses with the learned potential PET-MAD (113 atoms): 843 s on 16 vCPUs (Intel Xeon).", "a search for a step's saddles with the learned potential PET-MAD (113 atoms): 2,651 s on 16 vCPUs (AMD EPYC).", "rev-vdW-DF2 search for a saddle and its ends in our DFT code, with the learned potential PET-MAD choosing the steps, 2 runs (113 atoms): 527 to 1,186 s each on 16 vCPUs (AMD EPYC).", "rev-vdW-DF2 relaxation of a slab in our DFT code (108 atoms): 33 s on 16 vCPUs (AMD EPYC).", "rev-vdW-DF2 single point on a slab in our DFT code, with a search for lower electronic states, 3 runs (108 to 113 atoms): 26 to 532 s each on 16 vCPUs (AMD EPYC).", "r²SCAN+rVV10 single point on a slab in our DFT code, with a search for lower electronic states, 2 runs (108 to 113 atoms): 154 to 161 s each on 16 vCPUs (AMD EPYC).", "optB88-vdW single point on a slab in our DFT code, with a search for lower electronic states, 2 runs (108 to 113 atoms): 47 to 63 s each on 16 vCPUs (AMD EPYC).", "RPBE single point on a slab in our DFT code, with a search for lower electronic states, 2 runs (108 to 113 atoms): 34 to 42 s each on 16 vCPUs (AMD EPYC).", "searches for saddles and their ends with a learned potential, and not DFT (113 atoms): 18 s on one shared H100.", "rev-vdW-DF2 force constants of an adsorbate by finite differences in our DFT code (113 atoms): 489 s on 16 vCPUs (AMD EPYC)."]}